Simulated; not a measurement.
{"fragment": "SiH2Cl", "formula": "SiH2Cl", "covered_by": "Br*, 10 in the cell, or 6.5 a nm²", "face": "NbSi₂(10-12)", "about": "Part of a network of reactions for the thermal atomic layer deposition of NbSi2 on itself. The slab was cut from the crystal at rev-vdW-DF2's lattice (a = 4.810, c = 6.607 Å), and is 7.6 Å thick, with its lowest 52% of atoms held and Si outermost. In rev-vdW-DF2 it had the lowest surface energy, by only 1 to 3%, of 24 endings of 6 low-index faces that aren't polar, each in its smallest cell, at chemical potentials midway between those of the film's equilibria with its two neighbouring solids. In rev-vdW-DF2's tests of this slab with Cl, CO and an adatom, a finer k-mesh than the energies' moved an energy of adsorption by up to 0.006 eV (0.5%), a wider cell (where the site was the same) by 0.01 eV (1.0%), and more held layers by 0.03 eV (2.5%), where the percentages are of those energies' mean size.", "method": "Plane-wave PAW DFT in our DFT code. rev-vdW-DF2 made the structures and vibrations, from starts that learned potentials proposed, and r²SCAN+rVV10, optB88-vdW and RPBE are single points on those structures. optB88-vdW is close kin to rev-vdW-DF2, so their agreement shows little. RPBE has no dispersion, so it binds large fragments too weakly, to the slab and to each other. A star marks what is adsorbed. Energies are electronic, with no zero-point energy unless they say so. PET-MAD ran with D3 dispersion. The slab is Nb27Si60, with its lowest 45 atoms held, in a cell of 1.53 nm² by 25 Å, with a dipole correction. Its k-mesh is 2×2 shifted for structures and 3×3 shifted for energies, which are extrapolated from a Gaussian smearing of 0.2 eV. Each energy had a search for lower electronic states. rev-vdW-DF2's also tested for a magnet, and the other methods have spin only where it found one. In a bond or a structure the slab's atoms are marked (s) and the layer's (l), and z is from the slab's highest atom under the layer alone. Atoms count as bonded within 1.22 times the sum of their covalent radii plus 0.1 Å, and hollows of different stacking aren't told apart. Wavenumbers are with the slab held still, so by the reduced mass the stretch of a bond to one of its atoms is too low, by up to about half where that atom is much the lighter. The layer is held still too, so the stretch of a heavy atom's bond to one of its light atoms can be several times too low. The layer's copies are spectators, and whatever the equation names is added to them. Every structure has that same count, which stay whole on the slab but are arranged anew, and its energy is taken against the layer alone, as its own search arranged it, which needn't be the lowest way. What is added can squeeze the spectators into the rest of a small cell, which can cost more than on a wide face at this coverage. Only a metal atom that is added, bare or in a complex, may bond to spectators, and not if one of its ligands is their like. Any other bond to one counts as another species, and so as another step. Whether such a layer would form, or last at a process's temperature, isn't tested here.", "the_layer_alone_in_rev-vdW-DF2": {"copies_by_their_bonds": {"Br to 1 Nb and 1 Si": 6, "Br to 1 Si": 3, "Br to 1 Nb and 2 Si": 1}, "it_rebuilds_the_face": "It moves atoms of the slab by up to about 1.2 Å."}, "known_errors": ["Against 9 binding energies of H, O and small molecules on Ru, Rh and Ir, derived from measurements, the mean absolute error was 0.33 eV (29% of the mean size) in rev-vdW-DF2, 0.49 (43%) in r²SCAN+rVV10, 0.33 (29%) in optB88-vdW and 0.29 (25%) in RPBE. In rev-vdW-DF2, all of them were too strong. RPBE's error is mostly that of NH₃ and two alkanes, which it binds too weakly or not at all. In rev-vdW-DF2, 7 differences between them of over 0.2 eV (0.61 on average) were 25% off, and 100% had the right sign. So rev-vdW-DF2 missed our pass mark (0.2 eV and 25%, with differences under 50% off and 85% right in sign). Trends between faces are barely tested. No measured case had a halogen, a precursor or a large ligand, or was on Mo or a compound.", "That check is of clean faces. Among spectators only two values were checked, water's binding among O on Ru and CO's barrier to burning among O on Rh (with 0.44 of a layer, against the measured 0.5), and the mean absolute error was 0.18 eV (20% of the mean size) in rev-vdW-DF2, 0.33 (37%) in r²SCAN+rVV10, 0.18 (21%) in optB88-vdW and 0.27 (30%) in RPBE. These are too few for a pass.", "A lower arrangement may exist. A fragment that is no step's reactant has seldom had such a start.", "Of 161 random states and tops on covered faces, a search twice as long from another seed found one lower by over 0.1 eV for 29 (18%), by 1.12 eV at most, and only a higher one for 25. It found one for 1 of the 2 that had none.", "In 14 random cases with no spin in the narrower cells, VASP's r²SCAN+rVV10 gave the saddles' heights over their two ends within 0.008 eV of this program's on average (1.0% of their mean size), and 0.04 eV at worst."], "search": "The learned potential PET-MAD relaxed 118 starts, and then 64 changes to the lowest. Some were set aside, as it bonded to a spectator (17 starts); it broke up (7 starts); a spectator rose out of contact with the slab (6 starts). Another learned potential relaxed the lowest again. DFT relaxed 5 of the proposed structures.", "reaction": "SiH4(g) + HCl(g) → SiH2Cl* + 1.5 H2(g)", "its_energy_eV": {"covered": {"rev-vdW-DF2": -0.83, "r²SCAN+rVV10": -0.77, "optB88-vdW": -0.74, "RPBE": 0.23, "range": "1.06 eV, 165% of their mean size (0.09 eV without RPBE)", "signs": "differ, but only by RPBE's"}, "clean": {"rev-vdW-DF2": -1.79, "r²SCAN+rVV10": -1.85, "optB88-vdW": -1.6, "RPBE": -1.02}}, "rise_from_the_clean_face_eV": {"rev-vdW-DF2": 0.95, "r²SCAN+rVV10": 1.08, "optB88-vdW": 0.86, "RPBE": 1.25, "range": "0.39 eV, 38% of their mean size (0.22 eV without RPBE)", "signs": "agree"}, "in_rev-vdW-DF2": {"bonded": "Si to 2 Nb and 1 Si; H to 1 Nb", "bonded_on_the_clean_face": "Si to 2 Nb and 2 Si; H to 1 Nb (×2)", "bonds_to_the_slab_Å": {"Si1–Nb(s)": [2.69, 2.74], "Si1–Si(s)": [2.8], "H2–Nb(s)": [1.87]}, "own_bonds_Å": {"Si1–H2": 1.69, "Si1–H3": 1.51, "Si1–Cl4": 2.12}, "bader_charge_e": -0.42, "bader_charges_e": {"Si1": 1.47, "H2": -0.54, "H3": -0.63, "Cl4": -0.72}, "work_function_eV": {"the_layer_alone": 4.99, "with_it": 5.22}, "wavenumbers_cm-1": "80 106 138 177 247 428 476 577 774 1116 1540 1997", "to_the_nearest_spectators_Å": ["H3–Br(l) 3.07", "Cl4–Br(l) 3.39", "Cl4–Br(l) 3.40"], "structure_Å": "Si1 0.00 0.00 0.45; H2 1.31 -1.07 0.38; H3 0.56 1.32 0.94; Cl4 -0.32 -0.87 2.35; Nb(s) -1.56 -0.02 -1.80; Nb(s) 1.45 -1.18 -1.48; Si(s) -0.92 -2.31 -0.85; Br(l) -0.62 3.87 2.17; Br(l) -3.08 1.07 2.06; Br(l) -1.95 -3.48 0.89"}, "notes_on_the_results": {"doubts": ["SiH2Cl*, with the layer, moves an atom of the slab by about 1.23 Å, so it doesn't simply lie on the face as that was cut."]}, "run_times": ["a search for a fragment's layers with the learned potential PET-MAD (109 atoms): 3,248 s on 16 vCPUs (AMD EPYC).", "anneals by molecular dynamics, and relaxations with a learned potential, and not DFT (97 atoms): 101 s on one shared H100.", "relaxations with a learned potential, and not DFT, 2 runs (97 to 101 atoms): 2 s each on one shared H100.", "rev-vdW-DF2 relaxation of a slab in our DFT code, 9 runs (97 to 101 atoms): 79 to 143 s each on 16 vCPUs (AMD EPYC).", "rev-vdW-DF2 single point on a slab in our DFT code, with a search for lower electronic states, 3 runs (97 to 101 atoms): 35 to 369 s each on 16 vCPUs (AMD EPYC).", "a search for a fragment's poses with the learned potential PET-MAD (91 atoms): 195 s on 16 vCPUs (AMD EPYC).", "a search for a fragment's poses among spectators with the learned potential PET-MAD (101 atoms): 425 s on 16 vCPUs (AMD EPYC).", "r²SCAN+rVV10 single point on a slab in our DFT code, with a search for lower electronic states, 2 runs (97 to 101 atoms): 130 to 182 s each on 16 vCPUs (AMD EPYC).", "optB88-vdW single point on a slab in our DFT code, with a search for lower electronic states, 2 runs (97 to 101 atoms): 50 s each on 16 vCPUs (AMD EPYC).", "RPBE single point on a slab in our DFT code, with a search for lower electronic states, 2 runs (97 to 101 atoms): 40 to 42 s each on 16 vCPUs (AMD EPYC).", "rev-vdW-DF2 force constants of an adsorbate by finite differences in our DFT code (101 atoms): 325 s on 16 vCPUs (AMD EPYC)."]}